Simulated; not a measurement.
{"formula": "RbZr2(AsO4)3", "space_group": "R-3c", "property": "band gap", "method": {"name": "HSE06, without phonons or spin–orbit coupling, but for the values that name the coupling", "program": "dft"}, "notes": ["Coordinates of k are in the reciprocal axes of the conventional cell."], "values": {"band_gap_eV": 6.47, "gap_type": "direct", "valence_top_at": "Γ", "conduction_bottom_at": "Γ", "least_direct_gap_eV": 6.47, "band_gap_with_spin_orbit_eV": 6.47}, "structure": {"cell": {"a": 9.046, "c": 25.158}, "sites": [["Rb", "6b", 0, 0, 0], ["Zr", "12c", 0, 0, 0.1491], ["As", "18e", 0.281, 0, 0.25], ["O", "36f", 0.03, 0.195, 0.9014], ["O", "36f", 0.0576, 0.2091, 0.197]], "relaxed_in": "r²SCAN", "starting_structure": "a calculated one from the Materials Project"}, "ground_state": {"method": "r²SCAN", "program": "dft", "energy_above_hull_meV_per_atom": 0, "band_gap_eV": 5.22, "magnetic_order": "none"}, "notes_on_the_results": {"notes": ["The conduction bands are as low at a point near k = (0.22, 0.11, 0.11), to within 0.01 eV.", "Spin–orbit coupling doesn't change the gap in r²SCAN on this structure, and so is taken not to change HSE06's."], "on_the_method": {"known_error": "In our tests on 19 crystals other than halides to which it gave over 6 eV, HSE06 missed the measured gap, mostly an edge of absorption, by 0.65 eV on average, and was usually too narrow."}}, "run_times": {"this_property": ["HSE06 single point with band energies (36 atoms, 2×2×2 k-mesh, bands at 1 k-point): 23 s on 16 vCPUs (AMD EPYC).", "r²SCAN+SOC single point with band energies (36 atoms, 16 k-points, with a search for the band edges over many further k-points): 25 s on 16 vCPUs (AMD EPYC).", "Together these used 13 vCPU-minutes.", "Of these, the runs added for a study of the band edges with spin–orbit coupling (methods run: r²SCAN+SOC) used 6.7 vCPU-minutes.", "A calculation may also rest on runs that weren't added for it."]}}